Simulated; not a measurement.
{"formula": "Ca2Ir2Sn2B", "space_group": "C2/m", "property": "relaxed structure and formation energy", "method": {"name": "r²SCAN", "program": "our DFT code", "known_error": "On alloys and other crystals with few anions or none in our tests, it missed measured formation enthalpies by 0.05 eV per atom and volumes by 1.5% on average. Its competing phases and elements may have used any of our builds. Put on one zero, their energies agreed within 0.13 meV per atom in nine of ten, but about one magnetic run in fifty ended in another state."}, "notes": ["The values with spin–orbit coupling rest on a further run, with no atom moved. All the others leave it out. In our tests on six compounds, our DFT code and VASP differed by 0.01 eV per atom on average in the coupling's effect on the formation energy.", "The hull is built from a list of measured and predicted phases of these elements, in the same method. Most of those were relaxed by a learned potential and then loosely by DFT, which in a few left the potential's cell as it was.", "In our tests the cohesive energies of 22 transition metals missed by 0.4 eV per atom on average, and a compound carries its elements' errors in proportion.", "The states at the Fermi level are averaged over about 0.1 eV.", "Our list of phases has no other structure of this formula, so none was compared.", "r²SCAN puts grey tin, the reference for Sn, about 0.1 eV per atom too far below white tin, the metal (against the real difference in Mehl et al., arXiv:2010.07168). So a metal's formation energy can be about 0.1 eV too high for each Sn atom, as our fit to measured intermetallics also finds, with a wide scatter. That changes its energy above the hull only where elemental Sn is a competing phase."], "structure": {"cell": {"a": 11.658, "b": 4.448, "c": 7.443, "beta": 129.03}, "sites": [["Ca", "4i", 0.4472, 0, 0.7208], ["Ir", "4i", 0.1938, 0, 0.0884], ["Sn", "4i", 0.1621, 0, 0.7048], ["B", "2a", 0, 0, 0]], "relaxed_in": "r²SCAN", "before_relaxation": {"source": "a guess, made by putting other elements into a known structure and scaling its cell", "space_group": "C2/m", "cell": {"a": 11.267, "b": 4.103, "c": 7.438, "beta": 125.81}, "sites": [["Ca", "4i", 0.4402, 0, 0.682], ["Ir", "4i", 0.1857, 0, 0.0677], ["Sn", "4i", 0.2007, 0, 0.7668], ["B", "2a", 0, 0, 0]]}}, "values": {"formation_energy_eV_per_atom": -0.666, "energy_above_hull_meV_per_atom": 38, "cohesive_energy_eV_per_atom": 5.11, "band_gap_eV": 0.0, "states_at_fermi_level_per_eV_per_atom": 0.31, "unenhanced_sommerfeld_coefficient_mJ_per_K2_per_mol_of_atoms": 0.73, "density_g_per_cm3": 7.9, "volume_Å3_per_atom": 21.41, "magnetic_order": "none", "formation_energy_with_spin_orbit_eV_per_atom": -0.654, "band_gap_with_spin_orbit_eV": 0.0, "states_at_fermi_level_with_spin_orbit_per_eV_per_atom": 0.3, "dimensions_of_bonding": 3, "is_polar": false, "nearest_neighbours_Å": {"Ir–B": 1.91, "Ir–Sn": 2.62, "Ca–B": 2.83}, "neighbours": {"Ca": "2 B at 2.83 Å (103° apart), 5 Sn (1 at 3.25, 2 at 3.39 and 2 at 3.41 Å), 6 Ir at 3.28 to 3.66 Å and 1 Ca at 3.51 Å [1 more Sn at 3.81 Å]", "Ir": "1 B at 1.91 Å, 3 Sn (2 at 2.62 and 1 at 2.64 Å), 2 Ir at 3.25 Å and 6 Ca at 3.28 to 3.66 Å", "Sn": "3 Ir (2 at 2.62 and 1 at 2.64 Å), 1 Sn at 3.01 Å and 5 Ca (1 at 3.25, 2 at 3.39 and 2 at 3.41 Å) [1 more Ca at 3.81 Å]", "B": "2 Ir at 1.91 Å (180° apart) and 4 Ca at 2.83 Å"}, "lowest_mixture_of_other_formulas": [{"formula": "CaIr2B2", "space_group": "Fddd", "share_of_atoms": 0.357, "formation_energy_eV_per_atom": -0.779, "structure_is_from": "the Materials Project"}, {"formula": "CaIrSn2", "space_group": "Cmcm", "share_of_atoms": 0.333, "formation_energy_eV_per_atom": -0.629, "structure_is_from": "the Materials Project"}, {"formula": "Ca3IrSn3", "space_group": "C2/m", "share_of_atoms": 0.25, "formation_energy_eV_per_atom": -0.712, "structure_is_from": "Alexandria"}, {"formula": "Ca2Ir2Sn", "space_group": "C2/c", "share_of_atoms": 0.059, "formation_energy_eV_per_atom": -0.651, "structure_is_by_analogy": true}], "energy_above_that_mixture_meV_per_atom": 38}, "notes_on_the_results": {"notes": ["DFT reaches this structure both by itself and after a learned potential has taken the relaxation's first steps. No distortion of lower symmetry was looked for, except any that an order of spins or orbitals brings, so the crystal may be unstable against one.", "The formation energy is relative to fcc Ca, fcc Ir, grey Sn and α-rhombohedral B.", "No moments survive from a start with parallel spins."]}, "run_times": {"relaxation_and_ground_state": ["The learned potential PET-MAD, first guess at the structure, which DFT may not use (7 atoms): 15 s on 4 vCPUs (AMD EPYC).", "Our DFT code, r²SCAN single point, 5 runs (7 atoms): from 9 s (60 k-points, spin-polarised) to 28 s (576 k-points) on 4 vCPUs (AMD EPYC), summing to 77 s.", "Our DFT code, r²SCAN relaxation (7 atoms, 288 k-points, 6 steps): 12 s on 16 vCPUs (AMD EPYC).", "Our DFT code, r²SCAN relaxation, 2 runs (7 atoms): 13 s (96 k-points, 4 steps) and 23 s (108 k-points, 6 steps) on 4 vCPUs (AMD EPYC).", "Our DFT code, r²SCAN single point with band energies (7 atoms, 288 k-points, bands at 418 k-points): 11 s on 16 vCPUs (AMD EPYC).", "Our DFT code, r²SCAN single point with density of states (7 atoms, 144 k-points, 1,152-point k-mesh for the density of states): 11 s on 16 vCPUs (AMD EPYC).", "Our DFT code, r²SCAN+SOC single point with density of states (7 atoms, 144 k-points, 1,152-point k-mesh for the density of states): 31 s on 16 vCPUs (AMD EPYC).", "Together these used 26 vCPU-minutes."]}}